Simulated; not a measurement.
{"formula": "Sc2Fe3Si5", "space_group": "P4/mnc", "property": "magnetic moments under pressure", "method": {"name": "r²SCAN, from cells of slightly less and more volume with the shape and atoms relaxed, at 0 K", "program": "dft", "known_error": "In our tests of r²SCAN on three strongly magnetic metals, the net moment's fall with pressure was within 12% of the measured one in two of them, but three times too small in YFe₂, and in 29 crystals whose d ln m/d ln V was 1 or more, another meta-GGA found no magnetic order in half, and typically differed by a factor of two in the rest."}, "caution": "The crystal's structure or ground state is in some doubt; see the notes after the results.", "values": {"log_moment_slope_with_log_volume": 18.3, "hydrostatic_bulk_modulus_GPa": 156}, "structure": {"cell": {"a": 10.092, "c": 5.244}, "sites": [["Sc", "8h", 0.069, 0.2367, 0], ["Fe", "4d", 0, 0.5, 0.25], ["Fe", "8h", 0.3564, 0.623, 0], ["Si", "4e", 0, 0, 0.2492], ["Si", "8g", 0.1775, 0.6775, 0.25], ["Si", "8h", 0.1812, 0.4732, 0]], "relaxed_in": "r²SCAN", "starting_structure": "a calculated one from the Materials Project"}, "ground_state": {"method": "r²SCAN", "program": "dft", "energy_above_hull_meV_per_atom": 0, "magnetic_order": "antiferromagnetic", "kind_of_order_is_decided_in_this_method": false}, "notes_on_the_results": {"notes": ["With 2% less and more volume (steps of 0.02 in ln V), and the shape and atoms relaxed, in the same magnetic order, the pressure changes by +3.31 and −2.95 GPa, which is a bulk modulus of 156 GPa. Each 1% of volume changes a by 0.29% and c by 0.43%.", "The integral of the spin density's size, which is 0.14 μB per atom, changes by −37.74% when squeezed and by +35.59% when stretched, so d ln m/d ln V is 18.33.", "The remaining notes are on the crystal's structure and ground state.", "The magnetic order is undecided, since the lowest states are too close to rank with confidence. DFT often gives a metal weak moments that the real one lacks, so this one's may not be real."]}, "run_times": {"this_property": ["r²SCAN relaxation in a fixed cell, 6 runs (40 atoms, 160 k-points, spin-polarised): from 2.7 min (2 steps) to 5.2 min (5 steps) on 16 vCPUs (AMD EPYC), summing to 26 min."]}}